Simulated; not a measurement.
{"formula": "Y8Ni2Pd", "space_group": "C2/m", "property": "magnetic ordering temperature, exchange couplings and magnons", "method": {"name": "r²SCAN linear response, with a classical Monte Carlo", "program": "The DFT code and UppASD 6.0.2"}, "notes": ["The spins are turned slightly, with all the electrons free to relax, and the energy is mapped on E = −Σ J e·e over pairs of unit vectors, so a positive J favours parallel spins.", "The response is on a k-mesh of 405 points, with 122 empty bands and a smearing of 0.1 eV.", "The model leaves out anisotropy, which can hold a collinear order against a small gain.", "The Curie–Weiss temperature is much rougher than an ordering temperature, and can have the wrong sign where couplings compete.", "A coupling's neighbours are the number of such pairs that an atom of its first site has, on average.", "An element's sites are numbered as they come in the structure."], "caution": "Some of these results are doubtful; see the notes after them.", "structure": {"cell": {"a": 17.502, "b": 5.06, "c": 6.643, "beta": 107.27}, "sites": [["Y", "4i", 0.0924, 0, 0.4579], ["Y", "4i", 0.1755, 0, 0.9873], ["Y", "4i", 0.3003, 0, 0.6636], ["Y", "4i", 0.4622, 0, 0.2091], ["Ni", "4i", 0.3193, 0, 0.2763], ["Pd", "2a", 0, 0, 0]], "relaxed_in": "r²SCAN", "starting_structure": "a calculated one from the Alexandria database"}, "values": {"curie_temperature_K": null, "mean_field_temperature_K": null, "curie_weiss_temperature_K": 59, "model_keeps_the_order": false, "magnon_bandwidth_meV": null, "mean_spins_with_what_they_induce_μB": {"Y1": 0.44}, "chief_couplings": [{"pair": "Y1–Y1", "distance_Å": 3.44, "neighbours": 1, "J_meV": 12.4}, {"pair": "Y1–Y1", "distance_Å": 5.06, "neighbours": 2, "J_meV": 0.27}, {"pair": "Y1–Y1", "distance_Å": 5.94, "neighbours": 2, "J_meV": 0.9}, {"pair": "Y1–Y1", "distance_Å": 5.98, "neighbours": 1, "J_meV": -0.6}, {"pair": "Y1–Y1", "distance_Å": 6.12, "neighbours": 2, "J_meV": 1.8}, {"pair": "Y1–Y1", "distance_Å": 8.35, "neighbours": 4, "J_meV": -0.19}, {"pair": "Y1–Y1", "distance_Å": 12.42, "neighbours": 2, "J_meV": -1.0}]}, "ground_state": {"method": "r²SCAN", "program": "dft", "energy_above_hull_meV_per_atom": 62, "magnetic_order": "ferromagnetic"}, "notes_on_the_results": {"notes": ["No d or f shell in it has a moment of over 0.25 μB, so the model takes the atoms with the largest moments for its spins. Such moments needn't act as rigid spins, so its temperatures may be far off.", "In this calculation it is a metal.", "All of one atom's couplings add up to: Y1 +15.2 meV. The model fades them out between 7 and 14 Å, and each sum is of the faded ones, though the chief couplings are given whole.", "Cooled in UppASD, the model ends in another collinear order, 1.9 meV per spin below this order. That gain is 19.8% of the cooled state's energy. In that state the Y1–Y1 pairs at 5.98 Å that are parallel in this order have a mean cosine of −1.00, and the Y1–Y1 pairs at 8.35 Å that are parallel in this order have a mean cosine of −1.00.", "In a classical Monte Carlo (UppASD) the cooled state orders at 29 K, against 73 K in mean field. Since that state isn't the collinear order that was calculated, neither of its temperatures is given as a value. Couplings from small turns may not hold so far from the calculated order, so they suggest only that turning some spins would lower it. Moments this small change their size as they turn, which the model leaves out, so the temperatures may be wrong by a factor of two or more.", "The remaining notes are on the crystal's structure and ground state.", "DFT often gives a metal weak moments that the real one lacks, so this one's may not be real."]}, "run_times": {"this_property": ["r²SCAN single point (11 atoms, 64 k-points, spin-polarised, light settings): 21 s on 4 vCPUs (AMD EPYC).", "r²SCAN single point with exchange couplings (11 atoms, 405 k-points, spin-polarised): 39 min on 16 vCPUs (AMD EPYC).", "UppASD, classical Heisenberg Monte Carlo temperature scan with the model's ground state (2 spins and 81 couplings per cell, supercells of some thousands of spins): 49 s on 16 vCPUs (AMD EPYC).", "Together these used 11 vCPU-hours."]}}